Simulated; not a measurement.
{"formula": "InNbF6", "space_group": "R-3m", "property": "effective masses", "method": {"name": "r²SCAN without spin–orbit coupling or phonons, as the bare bands' conductivity masses, averaged over each edge's carriers at 300 K", "program": "The DFT code and BoltzTraP2 26.3.1"}, "notes": ["A carrier's mass is the harmonic mean over directions.", "The distance to the next band is the least at one k-point, among the states within 0.1 eV of the edge.", "Spin–orbit coupling on its heavy atoms can change the masses markedly.", "Coordinates of k are in the reciprocal axes of the conventional cell.", "The remaining notes are on the crystal's structure and ground state.", "The gap of a halide in r²SCAN is typically 25 to 35% too narrow, by our tests."], "caution": "Some of these results are doubtful; see the notes after them.", "structure": {"cell": {"a": 5.564, "c": 15.487}, "sites": [["In", "3a", 0, 0, 0], ["Nb", "3b", 0, 0, 0.5], ["F", "18h", 0.1604, 0.8396, 0.4282]], "relaxed_in": "r²SCAN", "starting_structure": "a calculated one from the Alexandria database"}, "values": {"electron_mass_mₑ": 9.0, "electron_masses_by_direction_mₑ": {"in the ab plane": 7.7, "along c": 14}, "electron_density_of_states_mass_mₑ": 12, "effective_density_of_conduction_states_at_300_K_per_cm3": 1.1e+21, "conduction_bottom_at": "zone-boundary point k = (0, 0, 1.5)", "distance_to_the_next_conduction_band_eV": 0.0, "hole_mass_mₑ": 2.2, "hole_masses_by_direction_mₑ": {"in the ab plane": 1.9, "along c": 3.3}, "hole_density_of_states_mass_mₑ": 5.5, "effective_density_of_valence_states_at_300_K_per_cm3": 3.3e+20, "valence_top_at": "zone-boundary point k = (0.5, 0, 0.5)", "distance_to_the_next_valence_band_eV": 2.05}, "ground_state": {"method": "r²SCAN", "program": "dft", "energy_above_hull_meV_per_atom": 46, "magnetic_order": "none"}, "notes_on_the_results": {"notes": ["Two bands meet at the conduction bottom, to within 5 meV.", "The remaining notes are on the crystal's structure and ground state.", "The crystal lies 46 meV per atom above another structure of this formula, one from our own calculations in space group P2/c."], "on_the_method": {"known_error": "We have no test on bands as narrow as its electrons', whose masses depend strongly on the functional, and whose real carriers often hop as small polarons, while in our tests the holes' masses of nine semiconductors were 13% off HSE06's."}}, "run_times": {"this_property": ["r²SCAN single point with band energies (8 atoms, 4×4×4 k-mesh, bands at 49 k-points): 7 s on 4 vCPUs (AMD EPYC).", "r²SCAN single point with band energies, 4 runs (8 atoms, 4×4×4 k-mesh): from 5 s (bands at 282 k-points) to 9 s (bands at 242 k-points) on 16 vCPUs, summing to 27 s.", "BoltzTraP2, band interpolation and Boltzmann transport (8 atoms, 4 bands, 533 irreducible k-points): 7 s on 4 vCPUs (AMD EPYC).", "Together these used 8.1 vCPU-minutes."]}}